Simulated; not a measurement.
{"title": "Si dissolved in NbC", "series": ["Guests in NbC, between the sites", "Guests in NbC, on the C site", "Guests in NbC, on the Nb site", "Si in conducting carbides, between the sites", "Si in conducting carbides, on a metal's site", "Si in conducting carbides, on a non-metal's site"], "method": "Plane-wave PAW DFT in our DFT code, in a neutral periodic cell of the ideal crystal, of fixed size, at 0 K, with no zero-point energy or spin–orbit coupling. The learned potential PET-OMat-S 1.0 proposed starting structures, and gives none of the values. r²SCAN relaxed them with quicker settings: a 2×2×2 k-mesh, a smearing of 0.2 eV, coarser grids, larger cores for a host's late metals, and plane waves that fade out around 390 eV. r²SCAN's energies are single points at those structures, on a 5×5×5 mesh (interpolated from a coarser one) with that cutoff at 390 eV and a search for lower electronic and magnetic states, and are extrapolated from a smearing of 0.1 eV to none. PBEsol, RPBE and optB86b-vdW gave single points on the coarse mesh, with spin only where r²SCAN has moments and with those structures stretched to each one's own lattice, and take r²SCAN's correction for the mesh.", "definitions": "A solution energy is that of putting one guest atom in the crystal, and is positive where that costs energy. The guest comes from diamond-cubic Si. A removed host atom goes to a reservoir at either of two limits. Each is where the host meets that pure element (body-centred cubic Nb; diamond) or, if that comes first, where the other element's vacancies cost nothing. Each method has its own limits, which are named as in r²SCAN. These are outer bounds, which ignore antisites, the host's other compounds and any that the guest would form. A relaxation volume is by how much the defect would swell a free crystal, from the cell's pressure. The strain energy is roughly what that swelling would take off the solution energy, and hasn't been taken off. A route's highest saddle includes the making of any vacancy, and so is its activation energy in equilibrium, along its easiest direction. Routes and sites that aren't listed aren't compared, and may be lower.", "known_errors": "These solution energies haven't been checked against measurements. Interstitials' barriers in compounds haven't been checked against measurements. In compounds, activation energies were on average 51% off the measured ones, and 9 of 10 were too high. That misses our mark for the values. In tests, a final mesh 1.6 times as dense moved 9 solution energies by 0.03 eV on average (0.9% of their size, and 0.06 eV at most). Cells of twice the size moved 15 solution energies by 0.05 eV on average (1.4% of their size, and 0.19 eV at most). VASP in our DFT code's place moved 9 solution energies by 0.01 eV on average (0.3% of their size, and 0.03 eV at most).", "doubts": ["Some of these results are doubtful; see the notes after them."], "host": {"name": "NbC", "structure": "rock salt", "space_group": "Fm-3m (225)", "r²SCAN lattice constants, Å": [4.482, 4.482, 4.482], "r²SCAN bulk modulus, GPa": 311, "supercell": "128 sites, at least 12.68 Å from their images", "formation energy, eV per atom": {"r²SCAN": -0.69, "PBEsol": -0.63, "RPBE": -0.61, "optB86b-vdW": -0.65}, "r²SCAN mean Bader charges, e": {"Nb": 1.85, "C": -1.85}, "r²SCAN chemical potentials, in eV from the pure elements'": {"Nb-rich (where C vacancies cost nothing)": {"Nb": -1.32, "C": -0.06}, "C-rich": {"Nb": -1.38, "C": 0.0}}}, "sites": {"on the Nb site": {"solution energy, eV": {"against pure Nb": {"r²SCAN": 3.59, "PBEsol": 3.17, "RPBE": 3.26, "optB86b-vdW": 3.33}, "Nb-rich (where C vacancies cost nothing)": {"r²SCAN": 2.27, "optB86b-vdW": 2.15}, "C-rich": {"r²SCAN": 2.2, "optB86b-vdW": 2.03}}, "agreement": "r²SCAN, PBEsol, RPBE and optB86b-vdW put its value against pure Nb from 3.17 to 3.59 eV, a spread of 12% of r²SCAN's value.", "in r²SCAN": {"guest's nearest atoms' distances, Å": {"C": [2.11, 2.11, 2.11, 2.11, 2.11, 2.11]}, "guest's Bader charge, e": 2.48, "guest's Bader volume, Å³": 5.3, "guest's moment, μB": 0.0, "relaxation volume, Å³": -4.2, "those distances in the perfect crystal, Å": {"C": [2.24, 2.24, 2.24, 2.24, 2.24, 2.24]}, "guest's distance from the site, Å": 0.0, "largest move of a host atom, Å": 0.13, "strain energy of the fixed cell, eV": 0.01, "atoms around the guest (x y z from it, Å)": "C 0.00 0.00 -2.11; C 2.11 0.00 0.00; C 0.00 2.11 0.00; C 0.00 -2.11 0.00; C -2.11 0.00 0.00; C 0.00 0.00 2.11; Nb 2.25 2.25 -0.01; Nb 0.01 -2.25 -2.25; Nb -2.25 0.01 -2.25; Nb 2.25 -0.01 2.25; Nb -2.25 -2.25 0.01; Nb -0.01 2.25 2.25; Nb 0.00 2.25 -2.25; Nb 2.25 -2.25 0.00; Nb 2.25 0.00 -2.25; Nb -2.25 2.25 0.00; Nb -2.25 0.00 2.25; Nb 0.00 -2.25 2.26"}}, "on the C site": {"solution energy, eV": {"against pure C": {"r²SCAN": 3.37, "PBEsol": 3.07, "RPBE": 3.09, "optB86b-vdW": 3.19}, "Nb-rich (where C vacancies cost nothing)": {"r²SCAN": 3.31, "optB86b-vdW": 3.07}, "C-rich": {"r²SCAN": 3.37, "optB86b-vdW": 3.19}}, "agreement": "r²SCAN, PBEsol, RPBE and optB86b-vdW put its value against pure C from 3.07 to 3.37 eV, a spread of 9% of r²SCAN's value.", "in r²SCAN": {"guest's nearest atoms' distances, Å": {"Nb": [2.42, 2.42, 2.42, 2.42, 2.42, 2.42]}, "guest's Bader charge, e": -0.91, "guest's Bader volume, Å³": 15.3, "guest's moment, μB": 0.0, "relaxation volume, Å³": 10.9, "those distances in the perfect crystal, Å": {"Nb": [2.24, 2.24, 2.24, 2.24, 2.24, 2.24]}, "guest's distance from the site, Å": 0.0, "largest move of a host atom, Å": 0.18, "strain energy of the fixed cell, eV": 0.08, "atoms around the guest (x y z from it, Å)": "Nb 0.02 0.01 -2.42; Nb 2.42 -0.01 -0.01; Nb -2.42 0.01 0.01; Nb -0.01 -0.01 2.42; Nb -0.01 2.42 -0.01; Nb 0.02 -2.42 0.02; C -2.25 -2.25 0.00; C -2.25 0.00 -2.25; C 0.00 -2.25 -2.25; C 0.00 2.25 2.25; C 2.25 2.25 0.00; C 2.25 0.00 2.25; C -2.25 2.25 0.00; C -2.25 0.00 2.25; C 0.00 2.25 -2.25; C 2.25 0.00 -2.25; C 0.00 -2.25 2.25; C 2.25 -2.25 0.00"}}, "added, as an interstitial": {"solution energy, eV": {"r²SCAN": 6.04, "PBEsol": 6.05, "RPBE": 5.95, "optB86b-vdW": 6.14}, "agreement": "r²SCAN, PBEsol, RPBE and optB86b-vdW put it from 5.95 to 6.14 eV, a spread of 3% of r²SCAN's value.", "in r²SCAN": {"form": "The guest lies off the sites, 1.94 Å from the nearest.", "guest's nearest atoms' distances, Å": {"C": [1.86, 1.86, 1.86, 1.86], "Nb": [2.35, 2.35, 2.35, 2.35]}, "guest's Bader charge, e": 2.54, "guest's Bader volume, Å³": 3.8, "guest's moment, μB": 0.0, "relaxation volume, Å³": 16.6, "atoms around the guest (x y z from it, Å)": "C -1.07 -1.07 -1.07; C 1.08 1.08 -1.08; C -1.08 1.08 1.08; C 1.08 -1.08 1.08; Nb -1.35 1.37 -1.35; Nb 1.37 -1.35 -1.35; Nb -1.35 -1.35 1.37; Nb 1.36 1.36 1.36", "strain energy of the fixed cell, eV": 0.18}}}, "compared": {"Nb-rich (where C vacancies cost nothing)": {"lowest of these sites": {"r²SCAN": "Nb site", "optB86b-vdW": "Nb site"}, "each route's highest saddle over the guest on its lowest site, eV": {"as an interstitial": {"r²SCAN": 6.82, "optB86b-vdW": 6.89}, "by Nb vacancies": {"r²SCAN": 6.89, "optB86b-vdW": 7.44}, "by C vacancies": {"r²SCAN": 3.42, "optB86b-vdW": 3.41}}, "lowest of these routes": {"r²SCAN": "by C vacancies", "optB86b-vdW": "by C vacancies"}}, "C-rich": {"lowest of these sites": {"r²SCAN": "Nb site", "optB86b-vdW": "Nb site"}, "each route's highest saddle over the guest on its lowest site, eV": {"as an interstitial": {"r²SCAN": 6.88, "optB86b-vdW": 7.02}, "by Nb vacancies": {"r²SCAN": 6.82, "optB86b-vdW": 7.31}, "by C vacancies": {"r²SCAN": 3.61, "optB86b-vdW": 3.79}}, "lowest of these routes": {"r²SCAN": "by C vacancies", "optB86b-vdW": "by C vacancies"}}}, "notes_on_the_results": {"doubts": ["In PBEsol and RPBE, unlike r²SCAN, this ideal crystal would gain by forming vacancies or its elements at any chemical potentials, so they have no values at the limits. In PBEsol that may come only from a slight distortion of the perfect supercell.", "The route as an interstitial has doubts, which its own record lists.", "The route by Nb vacancies has doubts, which its own record lists.", "The route by C vacancies has doubts, which its own record lists."]}, "run_times": ["r²SCAN relaxation of the perfect supercell, in our DFT code (128 atoms): 99 s on 16 vCPUs (AMD EPYC).", "r²SCAN single points at the full cutoff, on the fine mesh with a search for lower electronic states, and on the coarse mesh, in our DFT code, 5 runs (128 to 129 atoms): 422 to 1,729 s each on 16 vCPUs (AMD EPYC, Intel Xeon).", "single points in PBEsol, RPBE, optB86b-vdW, in our DFT code, 4 runs (128 to 129 atoms): 96 to 353 s each on 8 vCPUs (AMD EPYC, Intel Xeon).", "relaxations of a reference crystal or molecule in each functional, in our DFT code, 8 runs (1 to 8 atoms): 4 to 12 s each on 8 vCPUs (AMD EPYC).", "a search for single sites' forms with the learned potential PET-OMat-S 1.0, which only proposes structures, 2 runs (128 atoms): 81 to 93 s each on 4 vCPUs (AMD EPYC).", "r²SCAN relaxations of one site, in our DFT code, 2 runs (128 atoms): 141 to 182 s each on 8 vCPUs (Intel Xeon).", "a search for forms and paths with the learned potential PET-OMat-S 1.0, which only proposes structures (129 atoms): 563 s on 8 vCPUs (AMD EPYC).", "a stretch of the search for the lowest path, which is many r²SCAN relaxations and elastic bands, in our DFT code (129 atoms): 1,410 s on 16 vCPUs (AMD EPYC).", "single points in HSE06, in our DFT code (129 atoms): 45 s on one H100."]}